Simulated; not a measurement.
{"formula": "Ge2As2Te5", "space_group": "P-3m1", "property": "Seebeck coefficient against doping and temperature", "of": {"carriers": "holes"}, "method": {"name": "Boltzmann equation at a constant relaxation time, on r²SCAN's bands with spin–orbit coupling and without rVV10", "program": "The DFT code and BoltzTraP2 26.3.1", "known_error": "In our tests on 18 doped crystals with gaps under 1 eV in r²SCAN, it missed 76 measured coefficients by 24 μV/K in the median, and nine in ten by under 100. Our checks add no k-points between the lines that a note describes, so a value can occasionally be off by several times what they show, above all where many bands cross near an edge, as in a supercell."}, "notes": ["Each mass is that of one parabolic band with as many holes and the same conductivity or Seebeck coefficient. Those are of the holes alone, and count the undoped crystal's own among them.", "The values without an axis are for grains of all orientations side by side.", "While one sign of carrier conducts, the coefficient depends on how the relaxation time changes with energy, and not on its length. The second set of values has scattering in proportion to the density of states, which in doped crystals missed measurements by more, nearly always falling short, and sometimes had the wrong sign.", "Doping only moves the Fermi level in the static crystal's bands, which is crude at 10²¹ per cm³. Phonon drag and polarons are left out, and whether the crystal can be so doped or so heated isn't calculated.", "The remaining notes are on the crystal's structure and ground state.", "The ground state's two gaps alone don't show whether spin–orbit coupling has inverted the bands.", "With spin–orbit coupling a gap in r²SCAN+rVV10 is usually too narrow, unless the bands are inverted, so it needn't be nearer the real one than the gap without."], "caution": "Some of these results are doubtful; see the notes after them.", "structure": {"cell": {"a": 4.117, "c": 16.741}, "sites": [["Ge", "2d", "1/3", "2/3", 0.1053], ["As", "2c", 0, 0, 0.3181], ["Te", "1a", 0, 0, 0], ["Te", "2d", "1/3", "2/3", 0.4101], ["Te", "2d", "1/3", "2/3", 0.7925]], "relaxed_in": "r²SCAN+rVV10", "starting_structure": "a calculated one from the Materials Project"}, "values": {"net_doping_per_cm3": [1e+18, 1e+19, 1e+20, 1e+21], "seebeck_coefficient_microvolt_per_K": {"300 K": [395, 291, 147, 47], "600 K": [43, 174, 230, 78], "900 K": [-11, 17, 180, 111]}, "seebeck_coefficient_with_scattering_by_density_of_states_microvolt_per_K": {"300 K": [183, 174, 46, 35], "600 K": [-54, 19, 114, 45], "900 K": [-39, -28, 67, 58]}, "seebeck_coefficient_by_axis_microvolt_per_K": {"a": {"300 K": [377, 298, 150, 47], "600 K": [-2, 138, 230, 78], "900 K": [-36, -9, 166, 110]}, "c": {"300 K": [436, 275, 139, 47], "600 K": [218, 287, 230, 77], "900 K": [80, 107, 218, 111]}}, "conductivity_over_relaxation_time_1e18_per_ohm_m_s": {"300 K": [0.2, 1.7, 14, 86], "600 K": [2.2, 2.5, 11, 75], "900 K": [8.1, 8.1, 12, 65]}, "conductivity_over_relaxation_time_by_axis_1e18_per_ohm_m_s": {"a": {"300 K": [0.21, 1.7, 15, 92], "600 K": [2.6, 2.8, 12, 80], "900 K": [9.6, 9.5, 13, 71]}, "c": {"300 K": [0.19, 1.6, 12, 72], "600 K": [1.3, 1.8, 9.5, 63], "900 K": [5.1, 5.3, 9.2, 55]}}, "undoped_seebeck_coefficient_microvolt_per_K": {"300 K": 46, "600 K": 25, "900 K": -14}, "undoped_seebeck_coefficient_with_scattering_by_density_of_states_microvolt_per_K": {"300 K": -158, "600 K": -62, "900 K": -40}, "undoped_seebeck_coefficient_by_axis_microvolt_per_K": {"a": {"300 K": -37, "600 K": -19, "900 K": -38}, "c": {"300 K": 369, "600 K": 206, "900 K": 77}}, "undoped_conductivity_over_relaxation_time_1e18_per_ohm_m_s": {"300 K": 0.1, "600 K": 2.1, "900 K": 8.1}, "undoped_conductivity_over_relaxation_time_by_axis_1e18_per_ohm_m_s": {"a": {"300 K": 0.12, "600 K": 2.6, "900 K": 9.6}, "c": {"300 K": 0.063, "600 K": 1.3, "900 K": 5.1}}, "undoped_carriers_of_each_sign_per_cm3": {"300 K": 3.1e+17, "600 K": 9.2e+18, "900 K": 4.3e+19}, "fermi_level_below_the_valence_band_top_eV": {"300 K": [-0.07, 0.0, 0.08, 0.22], "600 K": [-0.11, -0.08, 0.03, 0.21], "900 K": [-0.11, -0.11, -0.03, 0.19]}, "conductivity_mass_in_electron_masses": {"300 K": [0.16, 0.17, 0.2, 0.33], "600 K": [0.24, 0.24, 0.26, 0.38], "900 K": [0.31, 0.31, 0.32, 0.43]}, "seebeck_mass_in_electron_masses": {"300 K": [0.89, 0.95, 1.3, 1.6], "600 K": [1.3, 1.3, 1.4, 1.3], "900 K": [1.4, 1.4, 1.4, 1.4]}, "highest_power_factor_over_relaxation_time_1e10_W_per_m_K2_s": {"300 K": 34, "600 K": 74, "900 K": 93}, "doping_at_that_power_factor_per_cm3": {"300 K": 3e+20, "600 K": 3e+20, "900 K": 5e+20}, "seebeck_coefficient_at_that_power_factor_microvolt_per_K": {"300 K": 98, "600 K": 158, "900 K": 154}, "with_a_coefficient_of_at_least_100_microvolt_per_K": {"highest_power_factor_over_relaxation_time_1e10_W_per_m_K2_s": {"300 K": 34}, "doping_at_that_power_factor_per_cm3": {"300 K": 3e+20}, "seebeck_coefficient_at_that_power_factor_microvolt_per_K": {"300 K": 101}}, "gap_of_these_bands_eV": 0.16}, "ground_state": {"method": "r²SCAN+rVV10", "program": "dft", "energy_above_hull_meV_per_atom": 30, "magnetic_order": "none"}, "notes_on_the_results": {"notes": ["The undoped crystal's own electrons and holes change the coefficient by 10 μV/K or more up to 10¹⁸ per cm³ at 300 K, up to 10¹⁹ at 600 K and up to 10²⁰ at 900 K, and the second set's often at heavier doping and lower temperature too. Those values, of which some even have their sign reversed, hang on the gap, and on giving electrons and holes the same relaxation time. r²SCAN usually makes a gap too narrow. HSE06 gives these bands a gap of 0.37 eV.", "The bands have a gap of 0.16 eV, against a gap of 0.28 eV without spin–orbit coupling.", "The sums count the calculated bands' states within 1.2 eV of the band edges, with BoltzTraP2's limit on the Fermi function's argument (fd._FD_XMAX) set to 60. For the second set, our script finds the mean squared velocity at each energy in bins of 0.005 meV, on up to eight randomly shifted k-meshes.", "BoltzTraP2 interpolated the bands from 4,611 k-points that symmetry leaves distinct, and misses further points near the edges by about 1 meV. The crystal's lattice planes lie up to 16.7 Å apart, so each k-point near a band edge was put on a line of 16 across the zone, at right angles to those planes. As a check, the sums were repeated with lines of half as many, and with a Fourier series that is smoother from one line to the next, and on a coarser mesh of the interpolated bands, each time with other random shifts. That changes the given tables of Seebeck coefficients and conductivities by 2% or less, with a coefficient's size taken as at least 86 μV/K and at most 500.", "The undoped values hang on the gap, and the coefficient above all on the assumption that electrons and holes have the same relaxation time. At 300 and 600 K the two sets disagree even in its sign, so the bands alone don't settle it.", "The highest power factor is sought among the dopings of 10¹⁷ to 10²¹ per cm³ that give the coefficient the carriers' own sign, and leave the Fermi level within 0.5 eV of the gap. At 300 K its coefficient is under 100 μV/K in size, so the carriers' own conduction of heat would leave a poor thermoelectric.", "The remaining notes are on the crystal's structure and ground state.", "In r²SCAN+rVV10, a gap as narrow as this crystal's is often half the real one, or less."]}, "run_times": {"this_property": ["r²SCAN single point, 2 runs (9 atoms): 9 s (225 k-points) and 11 s (72 k-points) on 4 vCPUs (AMD EPYC).", "r²SCAN single point with band energies, 2 runs (9 atoms, 144 k-points): 7 s (bands at 96 k-points) and 14 s (bands at 101 k-points) on 16 vCPUs.", "r²SCAN single point with band energies, 2 runs (9 atoms, 144 k-points, bands at 36 k-points): 12 to 14 s each on 4 vCPUs (AMD EPYC).", "r²SCAN+SOC single point with band energies, 21 runs (9 atoms, 98 k-points): from 49 s (bands at 27 k-points) to 10 min (bands at 236 k-points) on 16 vCPUs, summing to 2.6 h.", "BoltzTraP2, band interpolation and Boltzmann transport, 2 runs (9 atoms, 11 bands, 4,611 irreducible k-points): 4.1 to 5.0 min each on 16 vCPUs (AMD EPYC).", "BoltzTraP2, band interpolation and Boltzmann transport, 2 runs (9 atoms, 11 bands): 2.0 min (2,319 irreducible k-points) and 3.9 min (4,611 irreducible k-points) on 4 vCPUs.", "Together these used 45 vCPU-hours."]}}